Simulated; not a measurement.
{"formula": "BAs", "crystal": "BAs", "space_group": "F-43m", "property": "how much a point defect lowers the lattice thermal conductivity", "of": {"defect": "Sb on B's site", "site": "4a (0, 0, 0)", "charge": 1, "unpaired_electrons": 1, "guest's_distance_from_that_site_in_r²SCAN_Å": 0.0, "masses_amu": {"Sb": 121.8, "B": 10.8}, "1e20_per_cm3_as_percent_of_the_atoms": 0.14}, "series": ["Defects on B's site in BAs, at a charge of +1, as scatterers of heat", "Sb on B's site in BAs, at each charge, as a scatterer of heat", "Sb on B's site in different crystals, at a charge of +1, as a scatterer of heat"], "method": {"programs": "VASP 6.6.1 for the forces, phono3py 4.13 for three-phonon scattering and the Boltzmann equation, FourPhonon 1.3 for four-phonon scattering, and our own scripts for the sum over the three lowest branches, isotope scattering (by Tamura's formula), relaxations, force constants and T-matrix", "steps": ["The defect's spin and starting structure were taken from a separate search of ours in VASP, among several structures. By that search's energies in r²SCAN, set against HSE06's band edges, this is its stable charge for Fermi levels from 0.94 to 1.41 eV above the valence-band top, in a gap of 1.83 eV.", "It was relaxed in r²SCAN in supercells of 64 and 216 sites, and from r²SCAN's structure in HSE06 and in PBEsol in 64, each at that method's own lattice constants, in a uniform background charge, with its spin held. Since one k-point can distort a defect in the small supercell, r²SCAN relaxed it there with 4 symmetric ones, and the force that one alone then leaves was taken out of the other two methods' relaxations. Its distances and stretching constants are given for the large supercell in r²SCAN, and for the small one in the other two. ", "In each of those, force constants were calculated for the guest and its first neighbours, and for any far-moved or spin-bearing atoms and their neighbours, by moves of ±0.02 Å, with symmetry used for equivalent atoms. HSE06 and PBEsol take the change from the small supercell to the large one from r²SCAN. Further out, to about 9 Å, the change in the force constants comes from the defect's strain and the pure crystal's third-order constants.", "Each phonon's rate of scattering is the T-matrix's, which holds to all orders for one defect in an endless crystal (after Mingo and others, 2010). It's averaged over the defect's orientations, multiplied by the concentration, and added to the phonon's other rates. A rate that is given for a frequency is a weighted mean over the phonons within about 12% of it, each scaled to it as the fourth power (or within about 20% and as the square, for the pure crystal's). So near a sharp resonance it can be far from the rate at that very frequency. Mass and bonds interfere, so their separate parts don't add up to the whole. A resonance here is a frequency at which one scattering channel's phase shift rises through an odd multiple of π/2, where that channel scatters as strongly as it can. It may be sharp or very broad, and is counted only if the shift goes on by at least 0.1π before it falls back. The shifts are found with the crystal's spectrum smoothed over about 0.2% of its highest frequency, so a resonance that needs a sharper feature of that spectrum, such as a flat band's edge, isn't counted. In 200 tests on coarser grids of frequencies and wavevectors, 96% gave the same result within 3%. In the others the lowest resonance moved by up to 60%, or was found on only one grid.", "The pure crystal was relaxed in each method, at 0 K and with no thermal expansion. HSE06's was relaxed in r²SCAN with the hybrid's change in the forces and stress added, as found in a supercell of 64 atoms.", "Its harmonic force constants come from moving each atom by ±0.02 Å, in r²SCAN in a supercell of 216 atoms. HSE06's and PBEsol's are those, plus the method's own difference from r²SCAN in 64 atoms. Each supercell has one k-point, away from Γ, and a cutoff of 420 eV. The dipoles' long-range part has VASP's Born charges in PBEsol, and the electronic permittivity in r²SCAN from our DFT code.", "Its third- and fourth-order constants were fitted to the forces in small, randomly shaken supercells, in r²SCAN and in PBEsol. HSE06 has no fit of its own. It takes r²SCAN's, with the third order multiplied by 1.04, the ratio of the two methods' cubic forces in one shaken supercell.", "The conductivity is the lattice's alone, with three-phonon, four-phonon and natural isotope scattering, and is a mean over directions unless one is named. Relaxation times were summed over a mesh of 29,791 wavevectors, except in the three lowest branches, which our own script summed over 6,000 distinct ones that crowd towards Γ. There the three- and four-phonon rates are interpolated, with the three-phonon ones near Γ calculated on meshes two and four times as fine. For longer waves than were calculated, both are taken to fall as the square of the frequency. What the full solution of the Boltzmann equation adds to the relaxation times' result was taken from a mesh of 9,261 wavevectors, and the tunnelling between branches was added."], "known_error": "This method missed our pass mark against measurements at 300 K. For 11 impurities that give few free carriers, r²SCAN's added thermal resistivity is typically off by a factor of 1.6, either way, where the mark was 1.5. The worst three are off by 2.5 to 3, and the conductivity itself typically by 22%. Of 21 pairs of their samples that differ clearly, 15 are in the right order. A twelfth impurity gave no result. It's much worse for dopants that give free carriers. For five in Si, 3C-SiC and GaN, the measured added resistivity is typically four times r²SCAN's, and can be far more, probably because the carriers' own scattering is left out. So these values aren't those of a crystal with that many free carriers. The change in the force constants is cut off beyond the nearest atoms, in every method alike. Against r²SCAN's own forces for a frozen sound wave, on ten dopants, that put the bonds' part of the scattering off by about 10% in the middle of the acoustic band, and by a typical factor of 1.5 (2.7 at worst) at the lowest frequencies tested, either way. Against published calculations of 12 defects, r²SCAN's added resistivity is within 40% for nine. For three shallow dopants it's about two to four times smaller than theirs, which we haven't explained."}, "results": {"r²SCAN": {"mean_conductivity_at_300_K_without_free_carriers_W_per_m_K": {"pure": 1450, "1e17 per cm³": 1410, "1e18 per cm³": 1170, "1e19 per cm³": 489, "1e20 per cm³": 101, "1e21 per cm³": 19.6}, "defects_per_cm3_that_lower_it_by": {"a tenth": 4.6e+17, "half": 4.7e+18}, "with_1e20_defects_per_cm3": {"fall_at_300_K_percent": 93, "added_thermal_resistivity_at_300_K_m_K_per_kW": 9.2, "conductivity_at_300_K_with_part_of_the_scattering_W_per_m_K": {"the change of mass alone": 135, "the change of the bonds alone": 123}, "other_conductivities_W_per_m_K": {"at 200 K": {"pure": 2620, "with_defects": 114}, "at 400 K": {"pure": 882, "with_defects": 92.5}, "at 600 K": {"pure": 435, "with_defects": 79.7}, "with boundaries that limit free paths to 20 nm, at 300 K": {"pure": 24.7, "with_defects": 17.6}, "with boundaries that limit free paths to 100 nm, at 300 K": {"pure": 111, "with_defects": 42.4}, "with boundaries that limit free paths to 1000 nm, at 300 K": {"pure": 617, "with_defects": 70.4}}, "below_which_half_of_the_heat_is_carried_by_relaxation_times_at_300_K": {"frequency_THz": {"pure": 5.7}, "free_path_nm": {"pure": 870}}, "mean_scattering_rates_of_phonons_at_300_K_per_ns": {"1.5 THz": {"by_their_mass_alone": 0.64, "in_the_pure_crystal": 3.8}, "2 THz": {"by_their_mass_alone": 2.7, "in_the_pure_crystal": 7.9}, "3 THz": {"by_their_mass_alone": 39, "in_the_pure_crystal": 8.1}, "4 THz": {"by_their_mass_alone": 130, "in_the_pure_crystal": 4.7}, "6 THz": {"by_their_mass_alone": 36, "in_the_pure_crystal": 3.8}, "8 THz": {"by_their_mass_alone": 52, "in_the_pure_crystal": 9.2}}}, "lowest_resonance": {"frequency_THz": 1.7}, "the_guest's_neighbours": [{"to": "4 As", "distance_Å": 2.5, "stretching_constant_eV_per_Å2": 10.8}], "B's_neighbours_in_the_pure_crystal": [{"to": "4 As", "distance_Å": 2.07, "stretching_constant_eV_per_Å2": 8.2}], "principal_stiffnesses_against_moving_that_atom_alone_eV_per_Å2": {"Sb": [17.8, 17.8, 17.8], "B in the pure crystal": [16.8, 16.8, 16.8]}}, "HSE06": {"mean_conductivity_at_300_K_without_free_carriers_W_per_m_K": {"pure": 1620, "1e17 per cm³": 1580, "1e18 per cm³": 1290, "1e19 per cm³": 524, "1e20 per cm³": 107, "1e21 per cm³": 21.6}, "defects_per_cm3_that_lower_it_by": {"a tenth": 4.3e+17, "half": 4.4e+18}, "with_1e20_defects_per_cm3": {"fall_at_300_K_percent": 93, "added_thermal_resistivity_at_300_K_m_K_per_kW": 8.7, "conductivity_at_300_K_with_part_of_the_scattering_W_per_m_K": {"the change of mass alone": 145, "the change of the bonds alone": 131}, "other_conductivities_W_per_m_K": {"at 200 K": {"pure": 2810, "with_defects": 123}, "at 400 K": {"pure": 1010, "with_defects": 97.9}, "at 600 K": {"pure": 505, "with_defects": 84.9}, "with boundaries that limit free paths to 20 nm, at 300 K": {"pure": 25.3, "with_defects": 18.1}, "with boundaries that limit free paths to 100 nm, at 300 K": {"pure": 114, "with_defects": 44.0}, "with boundaries that limit free paths to 1000 nm, at 300 K": {"pure": 657, "with_defects": 73.8}}, "below_which_half_of_the_heat_is_carried_by_relaxation_times_at_300_K": {"frequency_THz": {"pure": 5.8}, "free_path_nm": {"pure": 960}}, "mean_scattering_rates_of_phonons_at_300_K_per_ns": {"1.5 THz": {"by_their_mass_alone": 0.6, "in_the_pure_crystal": 3.2}, "2 THz": {"by_their_mass_alone": 2.5, "in_the_pure_crystal": 6.8}, "3 THz": {"in_the_pure_crystal": 7.6}, "4 THz": {"by_their_mass_alone": 130, "in_the_pure_crystal": 4.7}, "6 THz": {"in_the_pure_crystal": 3.5}, "8 THz": {"by_their_mass_alone": 47, "in_the_pure_crystal": 8.4}}}, "lowest_resonance": {"frequency_THz": 1.8}, "the_guest's_neighbours": [{"to": "4 As", "distance_Å": 2.47, "stretching_constant_eV_per_Å2": 11.8}], "B's_neighbours_in_the_pure_crystal": [{"to": "4 As", "distance_Å": 2.06, "stretching_constant_eV_per_Å2": 8.9}], "principal_stiffnesses_against_moving_that_atom_alone_eV_per_Å2": {"Sb": [18.5, 18.5, 18.5], "B in the pure crystal": [17.8, 17.8, 17.8]}}, "PBEsol": {"mean_conductivity_at_300_K_without_free_carriers_W_per_m_K": {"pure": 1250, "1e17 per cm³": 1220, "1e18 per cm³": 1050, "1e19 per cm³": 483, "1e20 per cm³": 106, "1e21 per cm³": 21.2}, "defects_per_cm3_that_lower_it_by": {"a tenth": 5.8e+17, "half": 6e+18}, "with_1e20_defects_per_cm3": {"fall_at_300_K_percent": 92, "added_thermal_resistivity_at_300_K_m_K_per_kW": 8.6, "conductivity_at_300_K_with_part_of_the_scattering_W_per_m_K": {"the change of mass alone": 140, "the change of the bonds alone": 130}, "other_conductivities_W_per_m_K": {"at 200 K": {"pure": 2250, "with_defects": 122}, "at 400 K": {"pure": 770, "with_defects": 95.9}, "at 600 K": {"pure": 382, "with_defects": 81.4}, "with boundaries that limit free paths to 20 nm, at 300 K": {"pure": 24.3, "with_defects": 17.5}, "with boundaries that limit free paths to 100 nm, at 300 K": {"pure": 108, "with_defects": 42.9}, "with boundaries that limit free paths to 1000 nm, at 300 K": {"pure": 569, "with_defects": 72.9}}, "below_which_half_of_the_heat_is_carried_by_relaxation_times_at_300_K": {"frequency_THz": {"pure": 5.4}, "free_path_nm": {"pure": 840}}, "mean_scattering_rates_of_phonons_at_300_K_per_ns": {"1.5 THz": {"by_their_mass_alone": 0.72, "in_the_pure_crystal": 3.5}, "2 THz": {"by_their_mass_alone": 3.1}, "3 THz": {"by_their_mass_alone": 53, "in_the_pure_crystal": 6.9}, "4 THz": {"by_their_mass_alone": 96, "in_the_pure_crystal": 4.9}, "6 THz": {"by_their_mass_alone": 32, "in_the_pure_crystal": 4.0}, "8 THz": {"in_the_pure_crystal": 11}}}, "lowest_resonance": {"frequency_THz": 1.7}, "the_guest's_neighbours": [{"to": "4 As", "distance_Å": 2.49, "stretching_constant_eV_per_Å2": 11.2}], "B's_neighbours_in_the_pure_crystal": [{"to": "4 As", "distance_Å": 2.07, "stretching_constant_eV_per_Å2": 8.4}], "principal_stiffnesses_against_moving_that_atom_alone_eV_per_Å2": {"Sb": [17.0, 17.0, 17.0], "B in the pure crystal": [16.6, 16.6, 16.6]}}}, "structure": {"host": {"cell_in_Å": {"r²SCAN": {"a": 4.787}, "HSE06": {"a": 4.768}, "PBEsol": {"a": 4.778}}, "sites_in_r²SCAN": [["B", "4a", 0.0, 0.0, 0.0], ["As", "4c", 0.25, 0.25, 0.25]], "starting_structure": "a measured one from the Crystallography Open Database"}, "the_guest's_place_in_r²SCAN_as_fractions_of_the_cell": [0.0, 0.0, 0.0], "nearby_atoms_in_r²SCAN_in_Å_from_the_guest_with_x_along_a_and_y_in_the_plane_of_a_and_b": [["Sb", 0.0, 0.0, 0.0], ["As", 1.44, 1.44, 1.45], ["As", -1.45, -1.45, 1.45], ["As", -1.45, 1.44, -1.44], ["As", 1.44, -1.45, -1.44], ["B", 2.46, 2.46, -0.01], ["B", -2.46, -2.46, -0.01], ["B", -2.46, -0.01, -2.46], ["B", 0.01, 2.46, -2.46], ["B", 2.46, -0.01, 2.46], ["B", 0.01, -2.46, 2.46], ["B", 2.46, -2.46, 0.01], ["B", -0.01, -2.46, -2.46], ["B", 2.46, 0.01, -2.46], ["B", -2.46, 2.46, 0.01], ["B", -2.46, 0.01, 2.46], ["B", -0.01, 2.46, 2.46]]}, "notes": {"on all the methods": ["These values are for this defect alone, spread at random, with no clusters or precipitates. The higher concentrations may be far more than the crystal can dissolve.", "A charged defect comes with free carriers or with other defects that balance its charge, and their own scattering is left out, as is any heat that carriers conduct. For a shallow dopant, the free carriers can scatter more than the dopant does.", "Scattering by the defect's spin, or by its hopping between equivalent distortions, is left out.", "Spin–orbit coupling is left out.", "In r²SCAN, the added resistivity at 1e20 per cm³ changes by 5.7% without the finest mesh of wavevectors, by relaxation times.", "In the small supercell, one k-point leaves a force of up to 0.16 eV/Å in r²SCAN on the structure that was relaxed with several. So the defect feels its periodic images strongly there, and the other methods' differences from r²SCAN are less sure.", "The pure crystal's own force constants and scattering rates were calculated once beforehand, in 80 core-hours, which the runs below leave out.", "VASP prints its BRMIX warning once in a charged cell's first, rough run, since that starts from neutral atoms' density. That one is harmless."], "on r²SCAN": ["Left free, it lost some of the symmetry of r²SCAN's structure in the small supercell, but gained only 9 meV by that. The single k-point lacks that symmetry too and is the likely cause, so it was relaxed again with the symmetry held, and that is the structure used."], "on HSE06": ["Force constants that should be equal differ from their mean by up to 0.60 eV/Å², or 3.1% of a host atom's stiffness, so they are rough.", "Left free, it lost some of the symmetry of r²SCAN's structure in the small supercell, but gained under 1 meV by that. The single k-point lacks that symmetry too and is the likely cause, so it was relaxed again with the symmetry held, and that is the structure used."], "on PBEsol": ["Left free, it lost some of the symmetry of r²SCAN's structure in the small supercell, but gained only 3 meV by that. The single k-point lacks that symmetry too and is the likely cause, so it was relaxed again with the symmetry held, and that is the structure used."]}, "run_times": ["r²SCAN relaxation in VASP, 4 runs (64 to 216 atoms): 467 to 1,656 s each on 32 vCPUs (AMD EPYC).", "r²SCAN relaxation in VASP (64 atoms): 84 s on 16 vCPUs (AMD EPYC).", "r²SCAN force constants in VASP, 3 runs (64 atoms): 787 to 1,920 s each on 16 vCPUs (AMD EPYC).", "the change in the force constants, and the supercell's stability, 14 runs: 1 to 3 s each on 4 vCPUs (AMD EPYC, Intel Xeon).", "r²SCAN force constants in VASP, 3 runs (216 atoms): 1,448 to 1,499 s each on 32 vCPUs (AMD EPYC).", "the change in the force constants, matched between the supercells, 3 runs: 2 to 3 s each on 4 vCPUs (AMD EPYC).", "the T-matrix, and the Boltzmann equation in phono3py, 3 runs: 241 to 344 s each on 16 vCPUs (AMD EPYC, Intel Xeon).", "the scattering's phase shifts, for any resonances, 3 runs: 130 to 139 s each on 16 vCPUs (AMD EPYC, Intel Xeon).", "HSE06 relaxation in VASP, 2 runs (64 atoms): 407 to 837 s each on 16 vCPUs (AMD EPYC).", "HSE06 single point, with the orbitals' phases, in VASP (64 atoms): 249 s on 16 vCPUs (Intel Xeon).", "HSE06 force constants in VASP, 9 runs (64 atoms): 895 to 1,674 s each on 16 vCPUs (AMD EPYC, Intel Xeon).", "PBEsol relaxation in VASP, 2 runs (64 atoms): 68 to 112 s each on 16 vCPUs (AMD EPYC).", "PBEsol force constants in VASP, 2 runs (64 atoms): 412 to 1,662 s each on 16 vCPUs (AMD EPYC)."]}